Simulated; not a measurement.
{"formula": "Ge4TeSe3", "space_group": "R3m", "property": "electric field gradients and quadrupole couplings", "method": {"name": "r²SCAN+rVV10", "program": "dft", "known_error": "In our tests on 74 crystals, 83 quadrupole couplings of various elements lay typically 10% from the measured ones, and within 25% four times in five, though small ones can be far off."}, "notes": ["The gradients are for atoms at rest. Vzz is the tensor's principal value of largest size. A coupling is the size of eQVzz/h, for the isotope's tabulated quadrupole moment Q (Stone, IAEA, INDC(NDS)-0833, 2021). A site's number counts its element's sites in the structure's order.", "Spin–orbit coupling is left out, which can move the gradients at and beside Te. In our tests it moved some heavy elements' by next to nothing, and Bi's in Bi₂Se₃ by over half.", "The remaining notes are on the crystal's structure and ground state.", "The ground state's two gaps alone don't show whether spin–orbit coupling has inverted the bands.", "With spin–orbit coupling a gap in r²SCAN+rVV10 is usually too narrow, unless the bands are inverted, so it needn't be nearer the real one than the gap without."], "caution": "The crystal's structure or ground state is in some doubt; see the notes after the results.", "values": {"sites": {"Ge1": {"Vzz_1e21_V_per_m2": -2.17, "asymmetry": 0.0, "Vzz_axis": "along c", "isotope": "73Ge", "quadrupole_coupling_size_MHz": 10.3, "highest_NQR_line_MHz": 1.71}, "Ge2": {"Vzz_1e21_V_per_m2": -3.46, "asymmetry": 0.74, "Vzz_axis": "at 80° to its shortest bond (to Se)", "isotope": "73Ge", "quadrupole_coupling_size_MHz": 16.4, "highest_NQR_line_MHz": 2.61}, "Te": {"Vzz_1e21_V_per_m2": 2.52, "asymmetry": 0.0}, "Se": {"Vzz_1e21_V_per_m2": -5.5, "asymmetry": 0.58}}}, "structure": {"cell": {"a": 7.955, "c": 10.702}, "sites": [["Ge", "3a", 0, 0, 0], ["Ge", "9b", 0.1599, 0.8401, 0.3338], ["Te", "3a", 0, 0, 0.5296], ["Se", "9b", 0.1672, 0.8328, 0.8763]], "relaxed_in": "r²SCAN+rVV10", "starting_structure": "an ordered model of a disordered alloy, made by putting other elements into a structure from the Materials Project or the Crystallography Open Database and relaxing it with the learned potential PET-OMat"}, "ground_state": {"method": "r²SCAN+rVV10", "program": "dft", "energy_above_hull_meV_per_atom": 65, "magnetic_order": "none"}, "notes_on_the_results": {"notes": ["By Löwdin's projections, Ge1's p orbital along the axis of Vzz holds 0.70 electrons, and the two across it 0.63 each on average; Ge2's p orbital along the axis of Vzz holds 0.76 electrons, and the two across it 0.66 each on average. These counts move charge from anions to cations, so they compare only between sites with like neighbours, and to about 0.03 electron. In our tests an imbalance of under 0.2 electron followed the gradient poorly.", "The remaining notes are on the crystal's structure and ground state.", "In r²SCAN+rVV10, a gap as narrow as this crystal's is often half the real one, or less."]}, "run_times": {"this_property": ["r²SCAN+rVV10 single point with electric field gradients (8 atoms, 200 k-points): 17 s on 4 vCPUs (AMD EPYC).", "r²SCAN+rVV10 single point (8 atoms, 200 k-points): 23 s on 4 vCPUs (AMD EPYC).", "Together these used 2.7 vCPU-minutes."]}}